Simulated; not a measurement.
{"formula": "LiNi3Si", "space_group": "Cmcm", "property": "optical response and colour of a metal", "method": {"name": "r²SCAN", "program": "dft", "known_error": "In our tests on 21 metals, its reflectance near 633 nm missed the measured one by 4 percentage points in the median, but by 19 to 28 in copper, TiN and AuAl₂, and in an earlier test by 38 in VN."}, "notes": ["The spectrum is that of independent particles, without local fields or spin–orbit coupling. The free electrons' damping isn't calculated, but taken as 0.1 eV. The transitions between bands are smeared by 0.1 eV, and their lifetimes, which would smooth peaks and dips, are left out.", "A reflectance is a flat surface's at normal incidence, and the colour is that of its mirror reflection in daylight. They and ε are means over polarisations. The film is free-standing and has that mean ε, and the sunlight is AM1.5G. The sphere is far smaller than the wavelength, and a value for a range is a mean over photon energy.", "The lowest plasmon is taken as the first energy at which ε₁ rises through zero with an ε₂ under 2, or under 5 if that zero is sharp. The strongest peak of energy loss can lie far higher. Over 8 eV ε₁ often grazes zero, so the plasmon can be many eV wide, and another zero could have counted. Its energy hasn't been tested against measurement."], "values": {"unscreened_plasma_energy_of_free_electrons_eV": 4.61, "least_unscreened_plasma_energy_over_polarisations_eV": 4.37, "polarisation_of_plasmon_and_onset": "along c", "lowest_plasmon_eV": 18.71, "interband_onset_eV": null, "reflectance_percent": {"450 nm": 47, "550 nm": 54, "633 nm": 57, "650 nm": 58}, "permittivity_at_633_nm": {"ε1": -4.9, "ε2": 15}, "interband_ε2": {"0.5 eV": 87, "0.75 eV": 37, "1 eV": 23, "1.25 eV": 19, "1.5 eV": 17, "2 eV": 15, "3 eV": 9.3, "5 eV": 6.3}, "plasmonic_quality_−ε1/ε2_at_633_nm": 0.32, "colour_CIELAB": {"L*": 78, "a*": 0, "b*": 6, "C*": 6}, "sunlight_absorbed_by_an_opaque_piece_percent": 38, "daylight_through_a_10_nm_film_percent": 31, "width_of_hyperbolic_range_eV": 0.0, "absorption_of_a_small_sphere_in_water_um2_per_um3": {"400 to 700 nm": 22, "700 to 1350 nm": 6.3}, "mean_interband_ε2_from_800_to_2500_nm": 30}, "structure": {"cell": {"a": 3.793, "b": 14.277, "c": 3.802}, "sites": [["Li", "4c", 0, 0.1508, 0.25], ["Ni", "4c", 0, 0.5559, 0.25], ["Ni", "4c", 0, 0.7503, 0.25], ["Ni", "4c", 0, 0.9437, 0.25], ["Si", "4c", 0, 0.3507, 0.25]], "relaxed_in": "r²SCAN", "starting_structure": "a calculated one from the Alexandria database"}, "ground_state": {"method": "r²SCAN", "program": "dft", "energy_above_hull_meV_per_atom": 27, "magnetic_order": "none"}, "notes_on_the_results": {"notes": ["The free electrons' plasma energy is 4.61 eV (4.4 along a, 4.5 along b and 4.9 along c). The plasmon is given for light polarised along c, where the crystal conducts best. That polarisation's ε₁ first rises through zero at 4.47 eV, but with an ε₂ of 5.8 that is too damped to count as a plasmon. The lowest zero that is sharp, or has little loss, is the plasmon at 18.71 eV.", "Up to 8 eV, the mean ε₂ of the transitions between bands has a local peak of 7.8 at 5.4 eV. For light polarised along c, the ε₂ of the transitions between bands is already over 1 at 0.3 eV, the lowest energy that is looked at, so no onset is given. A clear window, in which it stays under 1 just above the plasmon, is looked for only where the plasmon lies under 5 eV.", "At 633 nm, depending on the polarisation, it reflects 57% along a, 55% along b and 58% along c, a contrast of 3 points.", "Between 0.5 and 5 eV, a small sphere of it in water absorbs with its most prominent peak at 4.48 eV, where its cross-section for each volume is 61 μm² per μm³ and ε is −0.33 + 5.7i for the polarisation that absorbs most. The sphere's plasmon needs ε₁ near −3.5 and a small ε₂.", "From 5.75 eV to 8 eV, the highest that is looked at, ε₁ is negative for one polarisation and positive for another, and that is the widest of several such stretches. But to count as hyperbolic it has to be larger in size than ε₂ in both, and no such range is 0.05 eV wide. Within that stretch it comes nearest at 7.40 eV, where ε is 0.39 + 5.0i along a, −0.34 + 5.3i along b and 0.55 + 5.3i along c."]}, "run_times": {"this_property": ["r²SCAN single point with independent-particle optics (10 atoms, 540 k-points, 270-point k-mesh for the optics, 130 bands, k·p interpolation between the k-points): 50 s on 4 vCPUs (AMD EPYC)."]}}